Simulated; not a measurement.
{"formula": "NaLa(CO3)2", "space_group": "Pmc2_1", "property": "spontaneous polarisation and its reversal", "method": {"name": "r²SCAN, by the Berry phase along a path from a relaxed non-polar structure, at 0 K", "program": "The DFT code, with our own scripts for that structure, the path, the branch and the barrier", "known_error": "In our tests on 22 ferroelectric phases, the polarisation at 0 K was typically 28% from the one measured at finite temperature and usually too high, by half or more in all five with barriers under 5 meV per atom. At worst it was 6.6 times the measured one in SrBi₂Ta₂O₉ and 3.5 times in Sn₂P₂S₆, or 1.9 and 2.3 times other published values, which we took up only after seeing those misses. No measurement tests the barrier or the field."}, "notes": ["The polarisation by this route is the change from the reference, a non-polar structure halfway to the reversed crystal, on the one branch that the Berry phase follows over 7 points of a path from there to the crystal, which are interpolated and not relaxed. It is the charge that this route carries, and one that moves other atoms, or turns whole molecules, can give another size or the opposite sign.", "The reference was relaxed with its symmetry held, and is given with its own axes, origin and order of sites.", "The reference is the top of the path. Another route could be easier.", "The ideal field comes from the path's steepest slope of the energy against the polarisation, with the whole crystal turning over at once. Real crystals switch at far lower fields, by moving the walls between domains, if they don't break down first.", "Of two far references that were found, DFT was given only the one that a learned potential, PET-OMat, chose after relaxing each itself. No value here is the potential's.", "The remaining notes are on the crystal's structure and ground state.", "The gap in r²SCAN is typically 20 to 30% too narrow, by our tests."], "caution": "Some of these results are doubtful; see the notes after them.", "structure": {"cell": {"a": 5.171, "b": 6.439, "c": 7.188}, "sites": [["Na", "2a", 0, 0.0231, 0], ["La", "2b", 0.5, 0.365, 0.2986], ["C", "2a", 0, 0.4675, 0.969], ["C", "2b", 0.5, 0.0863, 0.7161], ["O", "2a", 0, 0.3557, 0.3866], ["O", "2b", 0.5, 0.2673, 0.6385], ["O", "4c", 0.2174, 0.3788, 0.0049], ["O", "4c", 0.288, 0.0081, 0.2527]], "relaxed_in": "r²SCAN", "starting_structure": "a calculated one from the Materials Project"}, "values": {"spontaneous_polarisation_μC_per_cm2": null, "switching_barrier_upper_bound_meV_per_atom": 88.1, "polar_well_depth_upper_bound_meV_per_atom": 70.0, "ideal_switching_field_upper_bound_MV_per_cm": 61.3, "polarisation_by_this_route_μC_per_cm2": 29.2, "its_components_along_the_axes_μC_per_cm2": {"c": 29.2}, "quanta_between_branches_μC_per_cm2": {"c": 48.1}, "shifts_along_the_polarisation_Å": {"Na": 0.25, "La": 0.6, "C1": 0.03, "C2": 0.01, "O1": -0.09, "O2": -0.55, "O3": 0.05, "O4": 0.27}, "reference_band_gap_eV": 4.63, "reference_energy_above_the_crystal_meV_per_atom": 88.1, "reference_structure": {"space_group": "P222_1", "cell": {"a": 5.289, "b": 6.598, "c": 7.735}, "sites": [["Na", "2a", 0.4899, 0, 0], ["La", "2c", 0, 0.3635, 0.25], ["C", "2b", 0.4983, 0.5, 0], ["C", "2c", 0, 0.9187, 0.25], ["O", "2b", 0.7433, 0.5, 0], ["O", "2c", 0, 0.7276, 0.25], ["O", "4e", 0.2063, 0.0219, 0.2731], ["O", "4e", 0.3799, 0.3496, 0.0659]]}}, "ground_state": {"method": "r²SCAN", "program": "dft", "energy_above_hull_meV_per_atom": 0, "magnetic_order": "none"}, "notes_on_the_results": {"notes": ["The polarisation is given as this route's and not as the crystal's, since another route gives a different one, and might be the easier if the paths were relaxed.", "The shifts of the crystal's sites run from the reference to the crystal, and are measured from the mean of the O atoms. The largest shift in any direction is 0.84 Å, of O.", "The path has a gap at every point that was calculated.", "Another reference, in space group Pmma, lies 353 meV per atom above the crystal. Its unrelaxed path's barrier is 353 meV per atom. By that route the polarisation would be 18.9 μC/cm² along −c, since other atoms end in other places, and so more or less charge is carried across the crystal.", "Another reference, in space group P2/c, lies 400 meV per atom above the crystal. Its unrelaxed path's barrier is 572 meV per atom. By that route the polarisation would be 18.9 μC/cm² along −c, since other atoms end in other places, and so more or less charge is carried across the crystal.", "The search went on to far references, which take a large shear, or a shift of over 1.2 Å for some atom or 0.56 Å as a root mean square. Their paths' values are printed only for comparison, since a real crystal may well not switch by so long a route.", "A far one, in space group C222_1, lies 70.0 meV per atom above the crystal, which is lower than any near one, and so sets the depth of the polar well. Its unrelaxed path's barrier is 70.0 meV per atom, and it carries 18.9 μC/cm²."]}, "run_times": {"this_property": ["r²SCAN relaxation, 4 runs (20 atoms): from 9 s (40 k-points, 2 steps) to 22 s (48 k-points, 10 steps) on 16 vCPUs (AMD EPYC), summing to 60 s.", "r²SCAN relaxation, 4 runs (20 atoms, 36 k-points): from 11 s to 60 s (both of those: 2 steps) on 4 vCPUs (AMD EPYC), summing to 2.0 min.", "r²SCAN single point, 3 runs (20 atoms): from 21 s (144 k-points) to 31 s (150 k-points) on 4 vCPUs (AMD EPYC), summing to 78 s.", "r²SCAN single point (20 atoms, 160 k-points): 8 s on 16 vCPUs (AMD EPYC).", "r²SCAN single point with band energies, 5 runs (20 atoms): from 8 s (40 k-points, bands at 67 k-points) to 35 s (36 k-points, bands at 73 k-points) on 16 vCPUs, summing to 75 s.", "r²SCAN single point with band energies, 3 runs (20 atoms, 36 k-points): from 15 s (bands at 22 k-points) to 23 s (bands at 23 k-points) on 4 vCPUs (AMD EPYC), summing to 58 s.", "r²SCAN single point with Berry-phase polarisation, 29 runs (20 atoms): from 39 s (80 k-points) to 2.4 min (100 k-points) on 4 vCPUs (AMD EPYC), summing to 31 min.", "The learned potential PET-OMat, screening of polarisation-switching paths (20 atoms, 2 paths): 21 s on 4 vCPUs (Intel Xeon).", "Together these used 3.0 vCPU-hours."]}}